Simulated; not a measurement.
{"formula": "Ba4ErRu3O12", "space_group": "Cm", "property": "Bader charges", "method": {"name": "r²SCAN, with Bader's analysis of the density", "program": "our DFT code", "known_error": "In our tests on ten compounds of lanthanides with 4f in the core, our DFT code's charge on the lanthanide was 0.03 to 0.08 e higher than VASP's, and no other element's differed by more."}, "notes": ["Sites are numbered by element in the order of the structure's list, and are given only where an element's atoms differ by 0.05 e or more.", "A Bader charge is not an oxidation state: in a salt it's usually smaller, and in an alloy it also counts how the atoms share the space.", "Our own script averages the atoms' charges, and gives any maximum of the density on a bond between two like atoms of a non-metal or metalloid to those atoms.", "The remaining notes are on the crystal's structure and ground state.", "The crystal's structure is within 0.1 Å of space group C2/m.", "Er is calculated as trivalent, with its 4f electrons held in the core, so their moment and levels are left out. Its PAW file is pslibrary's, regenerated with an added f projector that was set by agreement with VASP.", "r²SCAN can choose the wrong magnetic order, or give one to a crystal that really has none."], "caution": "The crystal's structure or ground state is in some doubt; see the notes after the results.", "structure": {"cell": {"a": 10.201, "b": 5.865, "c": 10.196, "beta": 108.93}, "sites": [["Ba", "2a", 0, 0, 0], ["Ba", "2a", 0.1566, 0, 0.4639], ["Ba", "2a", 0.414, 0, 0.2439], ["Ba", "2a", 0.5737, 0, 0.7112], ["Er", "2a", 0.2865, 0, 0.8553], ["Ru", "2a", 0.6971, 0, 0.0945], ["Ru", "2a", 0.7857, 0, 0.3538], ["Ru", "2a", 0.876, 0, 0.6158], ["O", "2a", 0.0717, 0, 0.7168], ["O", "2a", 0.5009, 0, 0.9944], ["O", "2a", 0.6767, 0, 0.4904], ["O", "2a", 0.8966, 0, 0.2194], ["O", "4b", 0.1664, 0.2639, 0.2295], ["O", "4b", 0.2341, 0.2632, 0.9808], ["O", "4b", 0.339, 0.263, 0.7287], ["O", "4b", 0.4078, 0.2695, 0.4801]], "relaxed_in": "r²SCAN", "starting_structure": "a calculated one from the Materials Project"}, "values": {"mean_charges_e": {"Ba": 1.62, "Er": 2.16, "Ru": 1.84, "O": -1.18}, "charges_of_unlike_sites_e": {"Ru1": 1.93, "Ru2": 1.65, "Ru3": 1.96, "O1": -1.22, "O2": -1.23, "O3": -1.14, "O4": -1.14, "O5": -1.14, "O6": -1.22, "O7": -1.22, "O8": -1.14}, "mean_basin_volumes_Å3": {"Ba": 22.8, "Er": 11.9, "Ru": 10.0, "O": 13.0}}, "ground_state": {"method": "r²SCAN", "program": "our DFT code", "energy_above_hull_meV_per_atom": 5, "magnetic_order_without_4f_moments": "antiferromagnetic", "kind_of_order_is_decided_in_this_method": false}, "notes_on_the_results": {"notes": ["The remaining notes are on the crystal's structure and ground state.", "The crystal's relaxation began in space group R-3m with 20 atoms in the primitive cell, and didn't keep that symmetry.", "The magnetic order is undecided, since the states that were compared may fill their orbitals differently.", "Without a U, the gap in r²SCAN of a compound with moments on an open d shell can be several times too narrow.", "The ground state leaves out spin–orbit coupling, which is strong on Ru, and can change or remove the moments, and with them the order and any gap."]}, "run_times": {"this_property": ["Our DFT code, r²SCAN single point with Bader charges (40 atoms, 80 k-points, spin-polarised): 3.1 min on 16 vCPUs (AMD EPYC)."]}}